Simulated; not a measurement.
{"series": "Responses to fields and strains: Wurtzites with 8 Gd on cation sites, in a cell of 48 formula units, stress-free", "what_changes": "the host", "about": "These values are gathered from the members' own records, and the series may have further members that aren't given here. A pair of members is compared in the methods that have both. The methods disagree on it if two put it in opposite orders, each by more than any stated margin, and it's otherwise too close to tell if one is within that margin. Signs are counted likewise. A percentage is null where the mean size is within the margin. Agreement between methods doesn't show that they're right.", "quantities": [{"quantity": "the wurtzite phase's static permittivity along c", "methods_and_checks": [{"for": ["AlN", "Al0.75Sc0.25N", "Al0.67Sc0.33N", "Al0.83Sc0.17N"], "about": "DFT, for one domain at 0 K, from structures that the learned potential PET-MAD proposed. Each functional has its own relaxations. Against measurements, the static permittivity of stress-free cells in r²SCAN+rVV10 had errors of −35 to +15% (9 values) in AlN and its alloys."}, {"for": ["GaN", "Ga0.75Sc0.25N"], "about": "DFT, for one domain at 0 K, from structures that the learned potential PET-MAD proposed. Each functional has its own relaxations. Against measurements, the static permittivity of stress-free cells in r²SCAN+rVV10 had errors of +0 to +1% (2 values) in GaN."}], "members": [{"member": "AlN", "r²SCAN+rVV10": 11.41, "r²SCAN": 11.47, "PBEsol": 12.16, "LDA": 11.88, "HSE06": 11.39}, {"member": "GaN", "r²SCAN+rVV10": 12.64, "r²SCAN": 12.75, "PBEsol": 13.36, "LDA": 12.9, "HSE06": 12.34}, {"member": "Al0.75Sc0.25N", "r²SCAN+rVV10": 14.29, "r²SCAN": 14.34, "PBEsol": 15.28, "LDA": 15.04, "HSE06": 14.14}, {"member": "Al0.67Sc0.33N", "r²SCAN+rVV10": 15.4, "r²SCAN": 15.41, "PBEsol": 16.59, "LDA": 16.41, "HSE06": 15.2}, {"member": "Al0.83Sc0.17N", "r²SCAN+rVV10": 12.98, "r²SCAN": 13.03, "PBEsol": 13.86, "LDA": 13.6, "HSE06": 12.85}, {"member": "Ga0.75Sc0.25N", "r²SCAN+rVV10": 15.42, "r²SCAN": 15.47, "PBEsol": 16.36, "LDA": 15.99, "HSE06": 14.92}], "agreement": {"margin": 0.05, "all methods": {"on_each_member's_sign": {"agree": 6, "disagree": 0}, "on_each_pair's_order": {"agree": 14, "disagree": 1}}, "r²SCAN against r²SCAN+rVV10": {"on_each_member's_sign": {"agree": 6, "disagree": 0}, "on_each_pair's_order": {"agree": 14, "disagree": 0, "too_close_to_tell": 1}, "mean_difference": 0.055, "mean_absolute_difference_as_percent_of_the_mean_size": 0.4, "mean_absolute_difference_in_changes_between_members_as_percent_of_their_mean_size": 1.8}, "PBEsol against r²SCAN+rVV10": {"on_each_member's_sign": {"agree": 6, "disagree": 0}, "on_each_pair's_order": {"agree": 14, "disagree": 0, "too_close_to_tell": 1}, "mean_difference": 0.912, "mean_absolute_difference_as_percent_of_the_mean_size": 6.7, "mean_absolute_difference_in_changes_between_members_as_percent_of_their_mean_size": 10.6}, "LDA against r²SCAN+rVV10": {"on_each_member's_sign": {"agree": 6, "disagree": 0}, "on_each_pair's_order": {"agree": 14, "disagree": 0, "too_close_to_tell": 1}, "mean_difference": 0.613, "mean_absolute_difference_as_percent_of_the_mean_size": 4.5, "mean_absolute_difference_in_changes_between_members_as_percent_of_their_mean_size": 15.7}, "HSE06 against r²SCAN+rVV10": {"on_each_member's_sign": {"agree": 6, "disagree": 0}, "on_each_pair's_order": {"agree": 14, "disagree": 0, "too_close_to_tell": 1}, "mean_difference": -0.217, "mean_absolute_difference_as_percent_of_the_mean_size": 1.6, "mean_absolute_difference_in_changes_between_members_as_percent_of_their_mean_size": 10.0}}}, {"quantity": "the wurtzite phase's e33, in C/m²", "methods_and_checks": [{"for": ["AlN", "Al0.75Sc0.25N", "Al0.67Sc0.33N", "Al0.83Sc0.17N"], "about": "DFT, for one domain at 0 K, from structures that the learned potential PET-MAD proposed. Each functional has its own relaxations. Against measurements, the constants e of stress-free cells in r²SCAN+rVV10 had errors of −13 to +24% (14 values) in AlN and its alloys."}, {"for": ["GaN", "Ga0.75Sc0.25N"], "about": "DFT, for one domain at 0 K, from structures that the learned potential PET-MAD proposed. Each functional has its own relaxations. This quantity wasn't checked against measurements in GaN."}], "members": [{"member": "AlN", "r²SCAN+rVV10": 1.58, "r²SCAN": 1.53, "PBEsol": 1.7, "LDA": 1.77, "HSE06": 1.61}, {"member": "GaN", "r²SCAN+rVV10": 1.2, "r²SCAN": 1.14, "PBEsol": 1.2, "LDA": 1.27, "HSE06": 1.19}, {"member": "Al0.75Sc0.25N", "r²SCAN+rVV10": 2.34, "r²SCAN": 2.26, "PBEsol": 2.52, "LDA": 2.64, "HSE06": 2.35}, {"member": "Al0.67Sc0.33N", "r²SCAN+rVV10": 2.69, "r²SCAN": 2.6, "PBEsol": 2.9, "LDA": 3.05, "HSE06": 2.69}, {"member": "Al0.83Sc0.17N", "r²SCAN+rVV10": 2.07, "r²SCAN": 2.0, "PBEsol": 2.2, "LDA": 2.3, "HSE06": 2.08}, {"member": "Ga0.75Sc0.25N", "r²SCAN+rVV10": 2.1, "r²SCAN": 2.0, "PBEsol": 2.14, "LDA": 2.25, "HSE06": 2.02}], "agreement": {"margin": 0.015, "all methods": {"on_each_member's_sign": {"agree": 6, "disagree": 0}, "on_each_pair's_order": {"agree": 14, "disagree": 1}}, "r²SCAN against r²SCAN+rVV10": {"on_each_member's_sign": {"agree": 6, "disagree": 0}, "on_each_pair's_order": {"agree": 14, "disagree": 0, "too_close_to_tell": 1}, "mean_difference": -0.075, "mean_absolute_difference_as_percent_of_the_mean_size": 3.8, "mean_absolute_difference_in_changes_between_members_as_percent_of_their_mean_size": 3.6}, "PBEsol against r²SCAN+rVV10": {"on_each_member's_sign": {"agree": 6, "disagree": 0}, "on_each_pair's_order": {"agree": 14, "disagree": 1}, "mean_difference": 0.113, "mean_absolute_difference_as_percent_of_the_mean_size": 5.7, "mean_absolute_difference_in_changes_between_members_as_percent_of_their_mean_size": 15.2}, "LDA against r²SCAN+rVV10": {"on_each_member's_sign": {"agree": 6, "disagree": 0}, "on_each_pair's_order": {"agree": 14, "disagree": 1}, "mean_difference": 0.217, "mean_absolute_difference_as_percent_of_the_mean_size": 10.9, "mean_absolute_difference_in_changes_between_members_as_percent_of_their_mean_size": 19.9}, "HSE06 against r²SCAN+rVV10": {"on_each_member's_sign": {"agree": 6, "disagree": 0}, "on_each_pair's_order": {"agree": 14, "disagree": 1}, "mean_difference": -0.00667, "mean_absolute_difference_as_percent_of_the_mean_size": 1.2, "mean_absolute_difference_in_changes_between_members_as_percent_of_their_mean_size": 6.4}}}, {"quantity": "the wurtzite phase's d33 with its plane clamped, in pm/V", "methods_and_checks": [{"for": ["AlN", "Al0.75Sc0.25N", "Al0.67Sc0.33N", "Al0.83Sc0.17N"], "about": "DFT, for one domain at 0 K, from structures that the learned potential PET-MAD proposed. Each functional has its own relaxations. Against measurements, the constants d of stress-free cells in r²SCAN+rVV10 had errors of −22 to +28% (9 values) in AlN and its alloys."}, {"for": ["GaN", "Ga0.75Sc0.25N"], "about": "DFT, for one domain at 0 K, from structures that the learned potential PET-MAD proposed. Each functional has its own relaxations. This quantity wasn't checked against measurements in GaN."}], "members": [{"member": "AlN", "r²SCAN+rVV10": 5.24, "r²SCAN": 5.09, "PBEsol": 6.17, "LDA": 6.1, "HSE06": 5.4}, {"member": "GaN", "r²SCAN+rVV10": 4.17, "r²SCAN": 3.97, "PBEsol": 4.43, "LDA": 4.4, "HSE06": 4.12}, {"member": "Al0.75Sc0.25N", "r²SCAN+rVV10": 11.52, "r²SCAN": 11.07, "PBEsol": 13.83, "LDA": 14.02, "HSE06": 11.67}, {"member": "Al0.67Sc0.33N", "r²SCAN+rVV10": 15.04, "r²SCAN": 14.45, "PBEsol": 18.3, "LDA": 18.61, "HSE06": 15.22}, {"member": "Al0.83Sc0.17N", "r²SCAN+rVV10": 8.91, "r²SCAN": 8.56, "PBEsol": 10.46, "LDA": 10.55, "HSE06": 9.04}, {"member": "Ga0.75Sc0.25N", "r²SCAN+rVV10": 10.72, "r²SCAN": 10.21, "PBEsol": 11.65, "LDA": 11.69, "HSE06": 10.26}], "agreement": {"margin": 0.05, "all methods": {"on_each_member's_sign": {"agree": 6, "disagree": 0}, "on_each_pair's_order": {"agree": 15, "disagree": 0}}, "r²SCAN against r²SCAN+rVV10": {"on_each_member's_sign": {"agree": 6, "disagree": 0}, "on_each_pair's_order": {"agree": 15, "disagree": 0}, "mean_difference": -0.375, "mean_absolute_difference_as_percent_of_the_mean_size": 4.0, "mean_absolute_difference_in_changes_between_members_as_percent_of_their_mean_size": 4.3}, "PBEsol against r²SCAN+rVV10": {"on_each_member's_sign": {"agree": 6, "disagree": 0}, "on_each_pair's_order": {"agree": 15, "disagree": 0}, "mean_difference": 1.54, "mean_absolute_difference_as_percent_of_the_mean_size": 16.6, "mean_absolute_difference_in_changes_between_members_as_percent_of_their_mean_size": 26.3}, "LDA against r²SCAN+rVV10": {"on_each_member's_sign": {"agree": 6, "disagree": 0}, "on_each_pair's_order": {"agree": 15, "disagree": 0}, "mean_difference": 1.63, "mean_absolute_difference_as_percent_of_the_mean_size": 17.6, "mean_absolute_difference_in_changes_between_members_as_percent_of_their_mean_size": 29.7}, "HSE06 against r²SCAN+rVV10": {"on_each_member's_sign": {"agree": 6, "disagree": 0}, "on_each_pair's_order": {"agree": 15, "disagree": 0}, "mean_difference": 0.0183, "mean_absolute_difference_as_percent_of_the_mean_size": 2.0, "mean_absolute_difference_in_changes_between_members_as_percent_of_their_mean_size": 5.1}}}, {"quantity": "the wurtzite phase's thickness coupling kt², in %", "methods_and_checks": [{"for": ["AlN", "Al0.75Sc0.25N", "Al0.67Sc0.33N", "Al0.83Sc0.17N"], "about": "DFT, for one domain at 0 K, from structures that the learned potential PET-MAD proposed. Each functional has its own relaxations. Against measurements, the coupling of stress-free cells in r²SCAN+rVV10 had errors of −4 to +94% (7 values) in AlN and its alloys."}, {"for": ["GaN", "Ga0.75Sc0.25N"], "about": "DFT, for one domain at 0 K, from structures that the learned potential PET-MAD proposed. Each functional has its own relaxations. This quantity wasn't checked against measurements in GaN."}], "members": [{"member": "AlN", "r²SCAN+rVV10": 7.6, "r²SCAN": 7.1, "PBEsol": 8.9, "LDA": 9.3, "HSE06": 7.9}, {"member": "GaN", "r²SCAN+rVV10": 4.3, "r²SCAN": 3.8, "PBEsol": 4.3, "LDA": 4.7, "HSE06": 4.3}, {"member": "Al0.75Sc0.25N", "r²SCAN+rVV10": 17.6, "r²SCAN": 16.4, "PBEsol": 20.5, "LDA": 21.8, "HSE06": 17.9}, {"member": "Al0.67Sc0.33N", "r²SCAN+rVV10": 22.9, "r²SCAN": 21.6, "PBEsol": 26.5, "LDA": 28.1, "HSE06": 23.3}, {"member": "Al0.83Sc0.17N", "r²SCAN+rVV10": 13.8, "r²SCAN": 12.9, "PBEsol": 15.8, "LDA": 16.8, "HSE06": 14.2}, {"member": "Ga0.75Sc0.25N", "r²SCAN+rVV10": 14.2, "r²SCAN": 13.0, "PBEsol": 14.7, "LDA": 15.7, "HSE06": 13.6}], "agreement": {"margin": 0.15, "all methods": {"on_each_member's_sign": {"agree": 6, "disagree": 0}, "on_each_pair's_order": {"agree": 14, "disagree": 1}}, "r²SCAN against r²SCAN+rVV10": {"on_each_member's_sign": {"agree": 6, "disagree": 0}, "on_each_pair's_order": {"agree": 14, "disagree": 0, "too_close_to_tell": 1}, "mean_difference": -0.933, "mean_absolute_difference_as_percent_of_the_mean_size": 7.0, "mean_absolute_difference_in_changes_between_members_as_percent_of_their_mean_size": 5.2}, "PBEsol against r²SCAN+rVV10": {"on_each_member's_sign": {"agree": 6, "disagree": 0}, "on_each_pair's_order": {"agree": 14, "disagree": 1}, "mean_difference": 1.72, "mean_absolute_difference_as_percent_of_the_mean_size": 12.8, "mean_absolute_difference_in_changes_between_members_as_percent_of_their_mean_size": 21.0}, "LDA against r²SCAN+rVV10": {"on_each_member's_sign": {"agree": 6, "disagree": 0}, "on_each_pair's_order": {"agree": 14, "disagree": 1}, "mean_difference": 2.67, "mean_absolute_difference_as_percent_of_the_mean_size": 19.9, "mean_absolute_difference_in_changes_between_members_as_percent_of_their_mean_size": 27.1}, "HSE06 against r²SCAN+rVV10": {"on_each_member's_sign": {"agree": 6, "disagree": 0}, "on_each_pair's_order": {"agree": 14, "disagree": 1}, "mean_difference": 0.133, "mean_absolute_difference_as_percent_of_the_mean_size": 2.5, "mean_absolute_difference_in_changes_between_members_as_percent_of_their_mean_size": 5.0}}}, {"quantity": "the wurtzite phase's C33, in GPa", "methods_and_checks": [{"for": ["AlN", "Al0.75Sc0.25N", "Al0.67Sc0.33N", "Al0.83Sc0.17N"], "about": "DFT, for one domain at 0 K, from structures that the learned potential PET-MAD proposed. Each functional has its own relaxations. Against measurements, the stiffness of stress-free cells in r²SCAN+rVV10 had errors of −16 to +14% (19 values) in AlN and its alloys."}, {"for": ["GaN", "Ga0.75Sc0.25N"], "about": "DFT, for one domain at 0 K, from structures that the learned potential PET-MAD proposed. Each functional has its own relaxations. Against measurements, the stiffness of stress-free cells in r²SCAN+rVV10 had errors of −2 to +5% (5 values) in GaN."}], "members": [{"member": "AlN", "r²SCAN+rVV10": 302.0, "r²SCAN": 301.0, "PBEsol": 276.0, "LDA": 290.0, "HSE06": 297.0}, {"member": "GaN", "r²SCAN+rVV10": 289.0, "r²SCAN": 286.0, "PBEsol": 271.0, "LDA": 289.0, "HSE06": 288.0}, {"member": "Al0.75Sc0.25N", "r²SCAN+rVV10": 203.0, "r²SCAN": 204.0, "PBEsol": 182.0, "LDA": 188.0, "HSE06": 201.0}, {"member": "Al0.67Sc0.33N", "r²SCAN+rVV10": 179.0, "r²SCAN": 180.0, "PBEsol": 158.0, "LDA": 164.0, "HSE06": 177.0}, {"member": "Al0.83Sc0.17N", "r²SCAN+rVV10": 232.0, "r²SCAN": 233.0, "PBEsol": 210.0, "LDA": 218.0, "HSE06": 230.0}, {"member": "Ga0.75Sc0.25N", "r²SCAN+rVV10": 196.0, "r²SCAN": 196.0, "PBEsol": 183.0, "LDA": 193.0, "HSE06": 197.0}], "agreement": {"margin": 1.5, "all methods": {"on_each_member's_sign": {"agree": 6, "disagree": 0}, "on_each_pair's_order": {"agree": 13, "disagree": 1, "too_close_to_tell": 1}}, "r²SCAN against r²SCAN+rVV10": {"on_each_member's_sign": {"agree": 6, "disagree": 0}, "on_each_pair's_order": {"agree": 15, "disagree": 0}, "mean_difference": -0.167, "mean_absolute_difference_as_percent_of_the_mean_size": 0.5, "mean_absolute_difference_in_changes_between_members_as_percent_of_their_mean_size": 2.9}, "PBEsol against r²SCAN+rVV10": {"on_each_member's_sign": {"agree": 6, "disagree": 0}, "on_each_pair's_order": {"agree": 14, "disagree": 0, "too_close_to_tell": 1}, "mean_difference": -20.2, "mean_absolute_difference_as_percent_of_the_mean_size": 8.6, "mean_absolute_difference_in_changes_between_members_as_percent_of_their_mean_size": 8.3}, "LDA against r²SCAN+rVV10": {"on_each_member's_sign": {"agree": 6, "disagree": 0}, "on_each_pair's_order": {"agree": 13, "disagree": 1, "too_close_to_tell": 1}, "mean_difference": -9.83, "mean_absolute_difference_as_percent_of_the_mean_size": 4.2, "mean_absolute_difference_in_changes_between_members_as_percent_of_their_mean_size": 12.2}, "HSE06 against r²SCAN+rVV10": {"on_each_member's_sign": {"agree": 6, "disagree": 0}, "on_each_pair's_order": {"agree": 15, "disagree": 0}, "mean_difference": -1.83, "mean_absolute_difference_as_percent_of_the_mean_size": 0.9, "mean_absolute_difference_in_changes_between_members_as_percent_of_their_mean_size": 3.6}}}]}